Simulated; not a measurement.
{"material": "amorphous N₃₈Si₃₇C₂₅ at 2.584 g/cm³", "family": "covalent amorphous films", "design": {"base": "Si", "second": "C", "second_percent": 25, "third": "N", "third_percent": 38, "fourth": null, "fourth_percent": 0, "packing": 86}, "nominal_atomic_percent": {"C": 25.0, "N": 38.0, "Si": 37.0}, "method": "One cell of this glass, which learned potentials quenched from the melt and DFT then relaxed. One cell's values scatter about the glass's. Springs hindered gas molecules from forming while it was hot, and where there is Si they also hinder any O from bonding to C or H. The density is an input. So fast a quench leaves far more dangling bonds than a real film has, and the composition may really crystallise or unmix. VASP then calculated the cells in r²SCAN+rVV10 at one k-point, without spin. A cell counts as relaxed if no force is over 0.15 eV/Å. A learned potential proposes how the ions follow a strain or a field, and directions in which it slides are pinned. That can leave one cell's modulus a fifth too high. The moduli are Voigt's averages, an upper bound. Neighbours are counted within 0.4 Å of the sum of their covalent radii but not across four-membered rings, and their means are over the atoms other than hydrogen. The mean bond length averages each kind of bond's median, and leaves out bonds to hydrogen. The formation energy is from the elements' crystals and molecules, whose runs had their own cutoff and k-meshes, with no correction. The electrons' responses are plain r²SCAN's. The spectrum is of independent electrons on a finer mesh, with the empty bands raised by HSE06's shift. The index is at 633 nm, from ε∞ in a finite field, with that spectrum's dispersion. A defect's absorption can pull a cell's index below √ε∞.", "check_against_measurements": {"summary": "Against measurements on deposited films, at their measured densities, this method's mean error, and its root-mean-square error in a change, were: Young's modulus 15% high and 31% (9 cases, and 4 with no value); index 31% high and 76% (10 cases, and 7 with no value); dielectric constant κ 4% low and 23% (13 cases, and 1 with no value). Over amorphous materials of all sorts, they were 1% high and 2% for 50 bond lengths, and 1% high and 13% for 53 coordination numbers. The index did no better than predicting no change. No formation energy or thermal conductivity was compared.", "properties": {"Young's modulus": {"bar": "missed, with an error in a change of 31%, against a bar of 22% and 143% for predicting no change", "least_change_taken_as_resolved": "37%"}, "dielectric constant κ": {"bar": "missed, with an error in a change of 23%, against a bar of 15% and 40% for predicting no change", "least_change_taken_as_resolved": "27%"}, "mean bond length": {"bar": "missed, with an error in a change of 2.7% among films, against a bar of 2% and 22% for predicting no change", "least_change_taken_as_resolved": "4%"}, "mean coordination number": {"bar": "missed, with an error in a change of 13% (15% among films), against a bar of 10% and 69% for predicting no change", "least_change_taken_as_resolved": "17%"}}, "failed": {"refractive index": "an error in a change of 76%, against a bar of 3.5% and 18% for predicting no change"}}, "atoms_in_the_cell": {"C": 25, "N": 38, "Si": 37}, "density_g_per_cm3": 2.584, "youngs_modulus_gpa": 208.472, "mean_coordination": 3.34, "mean_bond_length_angstrom": 1.74, "formation_energy_ev_per_atom": -0.42, "pressure_gpa": -4.807, "bulk_modulus_gpa": 132.15, "shear_modulus_gpa": 84.26, "hse06_gap_between_levels_at_gamma_ev": 0.258, "failures": ["It gave no response to a field. Its gap in r²SCAN is under 0.25 eV, which is too narrow for a finite field."], "structure_from_the_learned_potential": {"cubic_cell_side_angstrom": 10.635, "positions_angstrom": {"C": [[3.982, 1.444, 6.203], [4.702, 7.626, 7.157], [4.146, 0.76, 9.952], [8.062, 6.271, 4.82], [7.831, 8.484, 7.32], [4.087, 0.119, 5.746], [7.732, 7.106, 2.485], [8.921, 6.495, 6.076], [7.087, 5.15, 4.598], [8.658, 7.991, 6.299], [9.781, 7.491, 1.236], [0.445, 1.57, 9.323], [7.428, 4.108, 3.708], [9.153, 8.363, 4.091], [8.544, 6.805, 1.365], [4.606, 10.157, 9.858], [3.453, 8.127, 7.719], [8.321, 7.192, 3.819], [3.218, 3.133, 10.173], [0.135, 7.368, 0.264], [4.671, 4.081, 6.757], [3.3, 3.552, 7.185], [3.112, 2.154, 7.088], [3.542, 1.864, 10.026], [10.178, 1.633, 10.238]], "N": [[6.668, 2.233, 6.075], [5.295, 6.864, 1.412], [3.055, 7.94, 0.44], [9.197, 8.829, 5.338], [0.64, 7.76, 7.994], [0.766, 3.827, 0.931], [7.062, 1.799, 1.653], [9.758, 9.782, 9.085], [1.283, 5.167, 9.085], [6.42, 9.555, 1.508], [4.989, 5.291, 9.671], [10.186, 4.255, 4.904], [1.739, 9.57, 9.874], [2.401, 8.327, 5.289], [8.421, 3.899, 0.331], [1.465, 10.44, 7.275], [9.104, 5.969, 9.063], [0.408, 6.773, 3.938], [8.624, 3.704, 7.287], [5.717, 3.765, 1.169], [3.122, 7.098, 3.163], [5.219, 8.688, 3.788], [2.299, 2.067, 2.904], [7.553, 10.49, 9.78], [6.17, 7.93, 9.655], [0.645, 2.962, 7.106], [8.203, 0.816, 7.221], [4.758, 6.954, 5.889], [3.075, 5.225, 0.988], [1.097, 9.013, 2.376], [6.97, 0.282, 4.025], [9.075, 10.293, 1.631], [9.173, 2.014, 5.018], [1.382, 5.718, 6.392], [4.94, 2.769, 3.822], [9.976, 2.676, 2.488], [6.566, 2.992, 9.028], [6.657, 5.739, 7.541]], "Si": [[5.23, 10.375, 4.217], [7.794, 1.092, 5.444], [6.399, 7.585, 7.976], [10.631, 5.871, 5.242], [1.636, 4.391, 7.494], [1.59, 7.822, 3.594], [1.949, 4.436, 10.513], [1.468, 8.555, 0.662], [9.161, 10.599, 10.504], [3.828, 1.54, 3.228], [3.59, 6.758, 1.526], [1.905, 7.278, 6.918], [6.037, 6.428, 10.513], [1.049, 2.914, 2.36], [9.84, 3.093, 0.792], [8.435, 5.413, 7.544], [6.951, 2.95, 0.224], [7.487, 2.402, 7.603], [9.151, 3.35, 3.848], [5.157, 2.697, 5.583], [8.196, 5.627, 10.572], [2.804, 9.658, 6.438], [1.446, 1.528, 7.726], [0.681, 9.427, 8.547], [5.656, 4.399, 8.376], [0.113, 6.548, 9.232], [6.124, 8.054, 2.352], [5.684, 5.467, 5.939], [8.275, 10.046, 8.193], [9.861, 3.134, 6.187], [6.251, 9.546, 10.393], [7.44, 0.187, 2.234], [4.358, 4.302, 0.321], [3.326, 8.85, 9.596], [3.985, 7.701, 4.503], [9.949, 8.936, 2.42], [6.243, 3.083, 2.709]]}}, "structure_relaxed_by_dft": {"cubic_cell_side_angstrom": 10.635, "positions_angstrom": {"C": [[3.957, 1.451, 6.237], [4.721, 7.649, 7.135], [4.138, 0.725, 9.973], [8.088, 6.283, 4.779], [7.831, 8.472, 7.317], [4.091, 0.127, 5.734], [7.746, 7.129, 2.475], [8.918, 6.522, 6.047], [7.126, 5.159, 4.558], [8.67, 8.004, 6.293], [9.833, 7.421, 1.322], [0.504, 1.728, 9.371], [7.433, 4.106, 3.695], [9.179, 8.402, 4.101], [8.57, 6.772, 1.374], [4.59, 10.118, 9.875], [3.43, 8.156, 7.692], [8.353, 7.229, 3.802], [3.256, 3.117, 10.165], [0.137, 7.366, 0.296], [4.635, 4.082, 6.863], [3.268, 3.542, 7.24], [3.08, 2.126, 7.121], [3.535, 1.836, 10.049], [10.132, 1.645, 10.258]], "N": [[6.653, 2.242, 6.088], [5.292, 6.852, 1.396], [3.041, 7.917, 0.43], [9.173, 8.869, 5.346], [0.649, 7.761, 8.015], [0.778, 3.84, 0.96], [7.075, 1.793, 1.658], [9.757, 9.792, 9.068], [1.267, 5.165, 9.088], [6.427, 9.541, 1.501], [5.014, 5.3, 9.68], [10.176, 4.269, 4.879], [1.732, 9.566, 9.872], [2.416, 8.325, 5.256], [8.429, 3.946, 0.359], [1.453, 10.426, 7.258], [9.089, 5.98, 9.047], [0.416, 6.797, 3.94], [8.623, 3.723, 7.256], [5.726, 3.756, 1.184], [3.128, 7.079, 3.143], [5.204, 8.688, 3.769], [2.302, 2.105, 2.962], [7.541, 10.471, 9.759], [6.198, 7.919, 9.644], [0.636, 2.947, 7.057], [8.189, 0.814, 7.209], [4.749, 6.942, 5.86], [3.084, 5.199, 0.96], [1.116, 9.023, 2.369], [6.977, 0.27, 4.025], [9.068, 10.268, 1.609], [9.146, 2.032, 5.003], [1.357, 5.712, 6.404], [4.945, 2.708, 3.854], [9.97, 2.68, 2.482], [6.603, 3.004, 9.046], [6.662, 5.714, 7.535]], "Si": [[5.244, 10.365, 4.234], [7.782, 1.096, 5.444], [6.373, 7.589, 7.948], [0.006, 5.873, 5.228], [1.604, 4.373, 7.509], [1.611, 7.835, 3.594], [1.939, 4.38, 10.492], [1.476, 8.577, 0.659], [9.166, 0.027, 10.467], [3.808, 1.513, 3.251], [3.581, 6.732, 1.506], [1.911, 7.261, 6.939], [6.039, 6.438, 10.503], [1.037, 2.896, 2.365], [9.853, 3.085, 0.766], [8.434, 5.426, 7.52], [6.978, 2.963, 0.232], [7.503, 2.411, 7.611], [9.163, 3.346, 3.823], [5.133, 2.711, 5.632], [8.193, 5.646, 10.557], [2.818, 9.648, 6.46], [1.405, 1.514, 7.776], [0.681, 9.449, 8.534], [5.661, 4.399, 8.399], [0.114, 6.551, 9.236], [6.099, 8.052, 2.342], [5.635, 5.451, 5.967], [8.276, 10.047, 8.187], [9.859, 3.142, 6.162], [6.251, 9.54, 10.378], [7.455, 0.173, 2.225], [4.38, 4.296, 0.31], [3.305, 8.83, 9.574], [3.98, 7.694, 4.495], [9.965, 8.953, 2.423], [6.225, 3.051, 2.711]]}}, "run_times": ["melt and quenches on learned NEPs in LAMMPS, and an anneal on PET-MAD-S 1.6, 6 runs (100 atoms): 4,591 to 4,744 s each on 4 vCPUs (AMD EPYC).", "r²SCAN+rVV10 relaxation in VASP, 6 runs (100 atoms): 446 to 3,617 s each on 16 vCPUs (AMD EPYC, Intel Xeon).", "r²SCAN response to a field in VASP, 2 runs (100 atoms): 633 to 2,403 s each on 16 vCPUs (AMD EPYC, Intel Xeon).", "r²SCAN+rVV10 force constants in VASP, 2 runs (100 atoms): 513 to 716 s each on 16 vCPUs (AMD EPYC).", "r²SCAN+rVV10 elastic constants in VASP, 6 runs (100 atoms): 478 to 9,777 s each on 16 vCPUs (AMD EPYC, Intel Xeon).", "HSE06 levels in VASP, 4 runs (100 atoms): 113 to 1,985 s each on 16 vCPUs (AMD EPYC).", "r²SCAN optical spectrum in VASP, 4 runs (100 atoms): 574 to 765 s each on 16 vCPUs (AMD EPYC, Intel Xeon).", "r²SCAN response to a field in VASP, with no result, 2 runs: 69 to 415 s each on 16 vCPUs (AMD EPYC, Intel Xeon).", "r²SCAN response to a field in VASP (again, by damped steps, as the Born charges had missed their sum rule) (100 atoms): 5,034 s on 16 vCPUs (AMD EPYC)."]}